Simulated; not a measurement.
{"property": "XPS core-level shifts at a defect", "host": "α-quartz SiO₂", "formula": "SiO2", "space_group": "P3_221", "defect": "Ge on a site of Si next to an interstitial H", "symbol": "Ge_Si–H_i(+1)", "charge": 1, "series": ["Core-level shifts of Ge in α-quartz SiO₂", "Core-level shifts of the host's atoms around a guest on a site of Si next to an interstitial H in α-quartz SiO₂"], "method": "Every value is calculated by DFT, and not measured, in the plane-wave PAW program VASP 6.6.1. The cell has 144 sites, on a lattice from r²SCAN in our DFT code, with one mean-value k-point, a cutoff of 410 eV, a finer grid for the density than usual and the PAW files Ge_d_GW, H, O and Si_GW. The start is the lowest state of this charge in an earlier search of many sites, shapes and spins, in r²SCAN and HSE06. Its relaxation is in the meta-GGA r²SCAN, as a closed shell. That state's bonds, charges and core levels are used to choose at most three atoms, within 5.5 Å of the defect. On that structure, r²SCAN, the screened hybrid HSE06 and the GGA PBEsol give each one's binding energy as the difference of two total energies (ΔSCF), without and with a whole core hole. Its electron leaves the cell, the valence electrons relax, and the atoms and the other core electrons are held. The hole has no spin, and there is no spin–orbit coupling. Such an energy holds a constant of the PAW file, so only its shift is given, from a reference in the same supercell. Our own code aligns each cell with the perfect one by its far atoms' core levels, and takes out the potential of a charged defect's images, as Kumagai and Oba's point charges (Phys. Rev. B 89, 195205) in the crystal's calculated static permittivity. Bader charges are from critic2, with the smooth valence density summed in the whole density's basins, so they can differ from all-electron ones. The warm-ups start from neutral atoms' density, which in a charged cell draws a harmless warning from VASP's mixer (BRMIX).", "definitions": "A positive shift is to a higher binding energy. It's that between two peaks of one sample, with one Fermi level, in the limit of few defects. A defect that moves the Fermi level also moves all the peaks together, which isn't counted. A charged defect's own potential is counted, with no screening by free carriers or by a nearby defect of the other sign. The initial-state part is from the Kohn–Sham core level in the ground state, and the screening part is the rest, which is negative where the electrons screen the hole better than at the reference. The final state is the one that an SCF with a closed shell reached, and there are no satellites, widths or intensities. Few atoms lie beside a dilute defect, so a shift doesn't show that its peak could be seen. A small v is a vacancy.", "lab_check": "This method missed its lab check, whose mark was a mean miss of 25%. On 36 shifts of a host's atom with one or two known bonds changed, r²SCAN's mean miss was 0.63 eV, or 56% of the measured shifts' mean size (59% in HSE06 and 52% in PBEsol). Of the 34 that were measured at 0.3 eV or more, it gave 33 the right sign and 1 almost no shift, but it gave the smaller shift of Si–H in silicon the wrong sign. All are lines of O, C, Si, Ge or As, so no metal's line was checked, and none was measured at a lone defect in a bulk crystal. They are of the same bond at a surface, at an interface or in a film, where its strain, screening and charge differ. Our shift was too large in 13 of the 14 where our defect was charged (mostly O–H), and too small in 15 of the 22 where it was neutral. On 6 shifts between two forms of a guest, mostly in heavily doped or implanted samples, r²SCAN's mean miss was 2.55 eV (89%), with every sign right. Most of that miss is from two shifts in SiO₂ between forms of opposite charge, which it made about 2.5 times too large.", "known_error": "In our tests in r²SCAN, a cell about twice as large moved 35 shifts at 16 charged defects by a mean 0.02 eV (1.5% of their mean size) and at most 0.08, and 12 shifts at 6 neutral ones by a mean 0.04 eV (6%) and at most 0.15, at a deep defect in silicon. A cutoff of 600 eV with harder PAW files for the light elements moved 20 shifts by a mean 0.01 eV (0.7%). Like atoms' core levels in the perfect cells differ by up to 0.04 eV, and mostly by under 0.01, so a shift of under 0.1 eV means little. Searching 61 defects again, with three times the random moves, found a lower state at 7 of their 183 stable charges (4%).", "notes": ["H has no core level.", "In our tests on a few gas molecules, the frozen core of this PAW file for Si made Si 2p shifts about 10% larger than all-electron ΔSCF's in PySCF with bonds to F or Cl, and about 20% with bonds to O."], "lines": [{"line": "Ge 2p", "atom": "Ge1", "which": "the defect's own Ge", "neighbours_in_r²SCAN": "4 O at 1.70 to 1.89 Å", "Bader_charge_in_r²SCAN_e": 2.56, "against": "the line of Ge_Si(0) in the same crystal", "shift_eV": {"r²SCAN": 1.67, "HSE06": 1.71, "PBEsol": 1.61}, "agreement_between_methods": "The three methods agree on the sign. They span 0.10 eV, or 6% of their mean size.", "parts_in_r²SCAN_eV": {"initial_state": 1.71, "screening": -0.04}, "alignment_and_images_included_in_r²SCAN_eV": 0.74, "reference_sites_in_r²SCAN": [{"neighbours": "4 O at 1.73 to 1.74 Å", "Bader_charge_e": 2.58}]}, {"line": "O 1s", "atom": "O3", "which": "an O that is bonded to H, and is on or near a site of its own, 1.0 Å from the nearest part of the defect", "neighbours_in_r²SCAN": "1 H at 1.00 Å, 1 Si at 1.73 Å and 1 Ge at 1.89 Å", "Bader_charge_in_r²SCAN_e": -1.43, "against": "the line of O in the perfect crystal", "shift_eV": {"r²SCAN": 3.43, "HSE06": 3.51, "PBEsol": 3.29}, "agreement_between_methods": "The three methods agree on the sign. They span 0.22 eV, or 6% of their mean size.", "parts_in_r²SCAN_eV": {"initial_state": 3.63, "screening": -0.2}, "alignment_and_images_included_in_r²SCAN_eV": 0.73, "reference_sites_in_r²SCAN": [{"neighbours": "2 Si at 1.61 to 1.62 Å", "Bader_charge_e": -1.63}]}, {"line": "Si 2p", "atom": "Si8", "which": "of the Si at and around the defect, the one with the largest initial-state shift, which is on or near a site of its own, 2.3 Å from the nearest part of the defect", "neighbours_in_r²SCAN": "4 O at 1.58 to 1.73 Å", "Bader_charge_in_r²SCAN_e": 3.25, "against": "the line of Si in the perfect crystal", "shift_eV": {"r²SCAN": 1.6, "HSE06": 1.63, "PBEsol": 1.55}, "agreement_between_methods": "The three methods agree on the sign. They span 0.08 eV, or 5% of their mean size.", "parts_in_r²SCAN_eV": {"initial_state": 1.63, "screening": -0.03}, "alignment_and_images_included_in_r²SCAN_eV": 0.71, "reference_sites_in_r²SCAN": [{"neighbours": "4 O at 1.61 to 1.62 Å", "Bader_charge_e": 3.26}]}], "structure_in_r²SCAN": {"shape": "One Ge lies on a 4-fold site of Si, with 4 O at 1.70 to 1.89 Å. One H lies between the sites, with 1 O at 1.00 Å. Those two atoms are 2.45 Å apart.", "largest_force_eV_per_Å": 0.03, "triplet_above_the_closed_shell_at_this_structure_and_k_point_eV": 6.12, "nearest_and_most_shifted_atoms": {"columns": "atom, x, y and z (Å from the defect's middle), Bader charge (e), and initial-state shift (eV; Ge 2p, O 1s and Si 2p) from its own site in the perfect crystal, or for one of the defect's own atoms from its reference", "rows": ["Ge1 0.581 0.937 -0.530 +2.56 +1.71", "H2 -0.580 -0.937 0.530 +0.71 –", "O3 -0.590 0.055 0.661 -1.43 +3.63", "O4 2.043 1.234 0.293 -1.43 +1.52", "O5 -0.207 2.406 -0.913 -1.42 +1.55", "O6 0.560 -0.228 -1.790 -1.43 +1.56", "O7 -0.530 -2.820 0.333 -1.62 +1.33", "Si8 -2.063 0.620 1.380 +3.25 +1.63", "O9 -2.596 -0.732 2.024 -1.63 +1.20", "O10 -2.470 -1.880 -1.054 -1.63 +0.87", "Si11 -1.940 -3.254 -0.393 +3.25 +0.94", "O12 0.646 -2.496 2.610 -1.63 +0.82", "Si13 0.506 -3.545 1.393 +3.26 +0.89", "Si14 1.587 -1.382 -2.325 +3.25 +0.83", "Si15 -1.026 2.983 -2.218 +3.25 +0.83", "Si16 3.054 0.643 1.436 +3.26 +0.84", "O17 -2.956 1.169 0.176 -1.62 +1.20", "O18 -1.708 1.739 2.441 -1.63 +1.25"]}, "references": {"Ge_Si(0)": "One Ge lies on a 4-fold site of Si, with 4 O at 1.73 to 1.74 Å."}, "primitive_cell_Å": ["4.9192 0.0000 0.0000", "-2.4596 4.2602 0.0000", "0.0000 0.0000 5.4160"], "supercell_matrix": [[-2, 1, 0], [-2, -3, 0], [2, 1, 2]], "nearest_image_Å": 13}, "run_times": ["r²SCAN relaxation in VASP, with core levels and a triplet's single point, 2 runs (144 to 145 atoms): 1,355 to 1,407 s each on 16 vCPUs (AMD EPYC).", "r²SCAN relaxation of the perfect cell in VASP, with core levels (144 atoms): 308 s on 16 vCPUs (AMD EPYC).", "r²SCAN single point in VASP, and its Bader charges in critic2, 3 runs (144 to 145 atoms): 343 to 444 s each on 16 vCPUs (AMD EPYC).", "r²SCAN single points without a core hole and with each, in VASP, from a semilocal warm-up, 4 runs (144 to 145 atoms): 367 to 552 s each on 16 vCPUs (AMD EPYC).", "HSE06 single point without a core hole, in VASP, from a semilocal warm-up, 3 runs (144 to 145 atoms): 564 to 968 s each on 16 vCPUs (AMD EPYC, Intel Xeon).", "HSE06 single point with a core hole, in VASP, from a semilocal warm-up, 6 runs (144 to 145 atoms): 628 to 1,172 s each on 16 vCPUs (AMD EPYC).", "PBEsol single points without a core hole and with each, in VASP, from a semilocal warm-up, 4 runs (144 to 145 atoms): 124 to 358 s each on 16 vCPUs (AMD EPYC, Intel Xeon).", "PBEsol single point without a core hole, in VASP, from a semilocal warm-up (144 atoms): 79 s on 16 vCPUs (Intel Xeon)."]}